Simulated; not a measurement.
{"formula": "PdSe2O5", "space_group": "C2/c", "property": "electric field gradients and quadrupole couplings", "method": {"name": "r²SCAN+rVV10", "program": "dft", "known_error": "In our tests on 74 crystals, 83 quadrupole couplings of various elements lay typically 10% from the measured ones, and within 25% four times in five, though small ones can be far off."}, "notes": ["The gradients are for atoms at rest. Vzz is the tensor's principal value of largest size. A coupling is the size of eQVzz/h, for the isotope's tabulated quadrupole moment Q (Stone, IAEA, INDC(NDS)-0833, 2021). A site's number counts its element's sites in the structure's order.", "The remaining notes are on the crystal's structure and ground state.", "In our tests on compounds of Rh, Ir, Pd, Pt or Au with oxygen or a halogen, the gap in r²SCAN+rVV10 was typically 30 to 50% narrower than HSE06's, which may itself be too wide."], "values": {"sites": {"Pd": {"Vzz_1e21_V_per_m2": null}, "Se": {"Vzz_1e21_V_per_m2": -38.8, "asymmetry": 0.34}, "O1": {"Vzz_1e21_V_per_m2": 17.1, "asymmetry": 0.66, "Vzz_axis": "at 26° to its shortest bond (to Se)", "isotope": "17O", "quadrupole_coupling_size_MHz": 10.6, "highest_NQR_line_MHz": 2.96}, "O2": {"Vzz_1e21_V_per_m2": 13.9, "asymmetry": 0.57, "Vzz_axis": "towards a neighbouring Se", "isotope": "17O", "quadrupole_coupling_size_MHz": 8.6, "highest_NQR_line_MHz": 2.44}, "O3": {"Vzz_1e21_V_per_m2": 13.8, "asymmetry": 0.61, "Vzz_axis": "towards a neighbouring Se", "isotope": "17O", "quadrupole_coupling_size_MHz": 8.54, "highest_NQR_line_MHz": 2.41}}}, "structure": {"cell": {"a": 12.172, "b": 5.598, "c": 7.065, "beta": 107.59}, "sites": [["Pd", "4a", 0, 0, 0], ["Se", "8f", 0.1397, 0.4115, 0.3208], ["O", "4e", 0, 0.5508, 0.25], ["O", "8f", 0.1296, 0.2299, 0.1266], ["O", "8f", 0.1293, 0.2313, 0.5076]], "relaxed_in": "r²SCAN+rVV10", "starting_structure": "a measured one from the Crystallography Open Database"}, "ground_state": {"method": "r²SCAN+rVV10", "program": "dft", "energy_above_hull_meV_per_atom": 0, "magnetic_order": "none"}, "notes_on_the_results": {"notes": ["In 10²¹ V/m², Vzz comes out as −23.6 (asymmetry 0.07) at Pd. That isn't given as a value, since it's what is left of large parts that cancel, on which our codes have disagreed.", "By Löwdin's projections, O1's p orbital along the axis of Vzz holds 1.33 electrons, and the two across it 1.78 each on average; O2's p orbital along the axis of Vzz holds 1.39 electrons, and the two across it 1.77 each on average; O3's p orbital along the axis of Vzz holds 1.39 electrons, and the two across it 1.77 each on average. These counts move charge from anions to cations, so they compare only between sites with like neighbours, and to about 0.03 electron. They can explain a change of tens of percent in a gradient, but no smaller one."]}, "run_times": {"this_property": ["r²SCAN+rVV10 single point with electric field gradients (16 atoms, 200 k-points): 8 s on 16 vCPUs (AMD EPYC).", "r²SCAN+rVV10 single point (16 atoms, 200 k-points): 17 s on 16 vCPUs (Intel Xeon).", "Together these used 6.7 vCPU-minutes."]}}